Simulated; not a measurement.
{"material": "amorphous SiO₂/largely crystalline HfO₂ with an oxide layer of 75% Al and 25% Ca", "family": "dipole layers between amorphous silica and largely crystalline hafnia", "design": {"dopant": "Ca", "codopant": "Al", "share": 75}, "added_cations_1e14_per_cm2": {"Al": 5.44, "Ca": 1.81}, "method": "Learned potentials made this structure. NEP89 quenched the two films, and PET-MAD relaxed them, and then, with every mass set to 25 u, melted the middle of the stack at 5000 K, held it at 3200 K for 4.5 ps, cooled it to 1400 K in 9 ps and then to 100 K, and relaxed it. r²SCAN at 500 eV (PAW, Γ point, dipole correction) then relaxed it for up to 12 steps, towards 0.12 eV/Å. Atoms tagged 0 stayed where the potentials put them, and those tagged 2 moved as one body. The undoped stacks' and crystalline oxides' values were calculated beforehand in the DFT code, with the same PAW files. A threshold shift is the vacuum step of a blank, which is the same stack with a layer of HfO₂, less this stack's.", "check_against_measurements": "This method missed its check: for six elements, differences between mean shifts were 0.32 V off, where 0.25 was allowed and predicting no change gives 0.44. That supports a large change's direction, and not its size. The other quantities are unchecked. Measured with Al alone, in other stacks: +40 mV for each 10¹⁴/cm² (Suarez-Segovia et al., IEEE Electron Device Letters), and +0.12 V for 0.56 nm of its oxide (Zheng et al., IEEE Transactions on Electron Devices, 2022). No measured shift was compared for Ca.", "limits": "There is no silicon channel, gate metal or fixed charge, and the layer was put at the interface by hand. The potentials have no explicit long-range electrostatics. PET-MAD's energies favour large dipoles more than r²SCAN's do, so it probably exaggerates differences between layers. The slab's free faces can set its gap. The melt's height is fixed by an assumed volume for each oxide, which the added thickness mostly repeats.", "note": "This is one small glass. Its step scatters from glass to glass by 0.6 to 1.2 V, depending on the layer, so only the mean of many is a prediction. A state's shares are as the DFT code divides it among the atoms, and another division would give other shares.", "zero_of_the_shifts": "The blank only adds HfO₂ to HfO₂, which should shift nothing, yet its vacuum step lies 0.26 ± 0.05 V from that of the stack with no layer, for an unknown cause. So the zero of these shifts is unsure by about that much, and those from the blank were mostly more negative than the measured ones. This layer's mean shift is negative from the blank and positive from the stack with no layer, so the calculation doesn't show which way it moves a threshold.", "threshold_shift_of_all_cells_V": {"mean": -0.211, "standard_error": 0.076, "cells": 126, "mean_from_the_stack_with_no_layer": 0.06}, "r2SCAN": {"vacuum_step_hafnia_less_silica_eV": -1.136, "slab_gap_eV": 4.193, "highest_filled_state_shares": {"O": 0.95, "Si": 0.0, "Hf": 0.05, "Ca": 0.0, "Al": 0.0}, "lowest_empty_state_shares": {"O": 0.51, "Si": 0.03, "Hf": 0.4, "Ca": 0.02, "Al": 0.05}, "threshold_shift_V": -0.247, "largest_force_left_eV_per_angstrom": 0.096, "dopants": {"Al": {"effective_coordination_number": 4.05, "oxygen_bond_angstrom": 1.783, "share_of_its_oxygens_on_Si": 0.25, "share_of_its_oxygens_on_Hf": 0.65}, "Ca": {"effective_coordination_number": 5.9, "oxygen_bond_angstrom": 2.413, "share_of_its_oxygens_on_Si": 0.42, "share_of_its_oxygens_on_Hf": 0.5}}, "Si_O_Si_bridges": 45, "oxygens_on_one_Si": 7, "O_O_bonds": 0}, "structure_from_the_learned_potentials": {"cell_angstrom": [10.5, 10.5, 28.0], "elements": "O O O O O O O O Si O Si O O O Si O Si O O Si O Si O O Si Si Si O O O Si O O O Si O Si O O O Si O O O O O O O O Si Si Si Si O Si O O O O Si O O Si O Si O Si O O O Si Si Hf O O Hf Hf O O O O Hf O O O O O Hf O Hf O O O O Hf O O Hf O Hf O Hf O O O O O O Hf O O O O Hf Hf Hf O Hf O O Hf O O O Hf O Hf O O O Hf Hf O O Hf O Hf O O O Hf O Hf O O Ca O Al Ca O Al O O O O O Al O Al O O Al Al", "tags": "0010101011011011001010000001111001010101011010001010001011110011101010112121222212122121111211212112121222112222121121221121221221221121111212111111111111111111111", "positions_angstrom": [[5.346, 7.885, 5.358], [6.791, 5.822, 5.759], [6.587, 8.991, 9.452], [0.037, 2.566, 6.574], [6.025, 5.208, 12.111], [3.437, 4.273, 7.993], [7.34, 7.421, 11.524], [1.665, 0.792, 5.606], [3.708, 8.898, 11.01], [6.676, 1.093, 10.192], [1.586, 2.216, 6.368], [7.286, 5.141, 9.776], [0.485, 9.14, 10.629], [2.336, 8.826, 7.104], [7.364, 10.402, 9.273], [1.697, 3.384, 9.769], [7.77, 0.373, 6.207], [4.191, 5.452, 5.735], [7.425, 2.336, 12.568], [1.474, 7.513, 7.581], [5.018, 1.451, 12.168], [8.383, 5.905, 6.028], [7.542, 0.557, 7.802], [5.347, 9.317, 7.555], [9.937, 8.491, 5.818], [5.214, 8.133, 8.669], [2.143, 9.734, 5.743], [0.434, 3.859, 11.938], [4.907, 8.567, 12.038], [3.837, 8.7, 9.448], [10.052, 10.424, 10.988], [5.153, 6.782, 7.754], [8.458, 3.424, 7.894], [2.508, 2.26, 11.984], [2.932, 2.97, 8.808], [3.201, 10.414, 11.216], [5.375, 6.476, 6.157], [9.274, 8.95, 14.82], [8.534, 5.994, 7.653], [2.44, 7.934, 11.686], [9.028, 3.075, 6.396], [6.89, 10.148, 12.36], [9.827, 4.834, 9.725], [8.937, 9.77, 5.908], [0.293, 6.535, 11.46], [9.098, 7.178, 5.282], [3.725, 9.862, 5.302], [1.899, 6.135, 6.801], [8.842, 10.291, 9.958], [8.52, 4.809, 8.764], [6.539, 8.546, 12.342], [2.922, 4.879, 6.562], [5.168, 9.394, 5.926], [10.449, 7.977, 7.273], [10.08, 10.138, 14.094], [0.84, 8.941, 5.039], [5.31, 6.893, 10.056], [0.313, 1.354, 10.821], [9.622, 10.286, 12.538], [1.181, 2.689, 11.136], [6.382, 10.398, 5.493], [2.355, 1.893, 7.755], [1.086, 7.663, 10.638], [3.969, 2.168, 9.793], [6.593, 1.173, 11.792], [8.192, 1.866, 5.699], [3.699, 1.456, 11.236], [2.261, 3.598, 5.77], [1.55, 7.2, 9.183], [8.988, 4.465, 5.544], [10.031, 5.074, 11.322], [6.487, 6.142, 10.803], [3.913, 2.356, 22.536], [1.122, 9.486, 14.036], [2.624, 4.11, 22.906], [7.496, 8.597, 15.672], [1.247, 4.108, 21.436], [0.125, 9.359, 21.139], [7.905, 5.852, 20.945], [7.899, 9.354, 20.944], [7.526, 4.129, 14.509], [3.91, 9.356, 22.536], [9.258, 7.122, 18.605], [5.378, 5.858, 21.138], [5.064, 7.607, 22.957], [1.32, 4.402, 19.325], [2.651, 9.357, 20.953], [7.537, 2.096, 15.206], [0.182, 4.827, 16.348], [3.911, 2.809, 15.419], [9.004, 2.435, 16.664], [7.869, 7.605, 22.897], [6.792, 0.307, 19.249], [6.465, 8.085, 13.91], [1.246, 7.61, 21.438], [9.11, 4.519, 18.61], [2.618, 0.607, 22.907], [2.379, 9.28, 18.734], [1.435, 7.437, 19.26], [3.915, 5.856, 22.534], [9.332, 1.044, 18.932], [6.498, 4.108, 21.431], [5.618, 2.078, 14.77], [10.31, 7.609, 22.961], [5.066, 4.107, 22.958], [2.621, 7.61, 22.909], [3.982, 0.194, 18.608], [7.364, 0.157, 15.141], [9.158, 9.356, 22.528], [2.655, 5.86, 20.952], [0.128, 2.359, 21.14], [5.374, 9.359, 21.141], [4.316, 2.601, 17.312], [9.16, 2.358, 22.529], [5.554, 9.321, 18.345], [0.41, 2.741, 15.96], [5.061, 0.608, 22.96], [2.902, 2.054, 18.822], [7.868, 0.61, 22.893], [10.308, 0.608, 22.957], [0.295, 5.735, 18.31], [7.868, 9.224, 17.485], [7.871, 4.11, 22.906], [6.631, 7.748, 19.32], [6.491, 0.609, 21.428], [7.902, 2.366, 20.945], [8.66, 9.776, 19.112], [0.13, 5.86, 21.144], [10.312, 4.106, 22.959], [1.546, 0.547, 19.385], [1.245, 0.608, 21.436], [9.16, 5.856, 22.531], [1.58, 2.227, 17.339], [3.884, 3.94, 19.253], [6.494, 7.608, 21.427], [4.009, 7.993, 18.771], [3.41, 5.95, 18.89], [3.446, 8.735, 14.372], [1.871, 9.411, 16.86], [2.653, 2.355, 20.954], [7.541, 6.088, 18.589], [5.375, 2.359, 21.14], [8.275, 2.737, 18.607], [6.707, 3.988, 19.339], [5.555, 9.083, 16.402], [4.6, 6.561, 13.934], [10.241, 1.139, 14.739], [1.736, 5.386, 15.6], [5.161, 10.345, 14.432], [3.174, 0.947, 15.083], [7.349, 4.168, 12.76], [6.77, 3.436, 16.959], [2.051, 6.451, 14.25], [2.29, 5.928, 17.214], [2.091, 3.723, 15.036], [5.279, 5.637, 17.979], [5.327, 3.86, 18.177], [7.352, 6.406, 16.454], [2.419, 9.9, 15.318], [8.7, 5.032, 12.154], [4.904, 4.772, 15.232], [2.057, 8.03, 13.572], [6.587, 4.893, 15.834]]}, "structure_after_r2SCAN": {"cell_angstrom": [10.5, 10.5, 28.0], "elements": "O O O O O O O O Si O Si O O O Si O Si O O Si O Si O O Si Si Si O O O Si O O O Si O Si O O O Si O O O O O O O O Si Si Si Si O Si O O O O Si O O Si O Si O Si O O O Si Si Hf O O Hf Hf O O O O Hf O O O O O Hf O Hf O O O O Hf O O Hf O Hf O Hf O O O O O O Hf O O O O Hf Hf Hf O Hf O O Hf O O O Hf O Hf O O O Hf Hf O O Hf O Hf O O O Hf O Hf O O Ca O Al Ca O Al O O O O O Al O Al O O Al Al", "tags": "0010101011011011001010000001111001010101011010001010001011110011101010112121222212122121111211212112121222112222121121221121221221221121111212111111111111111111111", "positions_angstrom": [[5.346, 7.885, 5.358], [6.791, 5.822, 5.759], [6.55, 9.058, 9.487], [0.037, 2.566, 6.574], [6.064, 5.26, 12.1], [3.437, 4.273, 7.993], [7.381, 7.462, 11.455], [1.665, 0.792, 5.606], [3.728, 8.938, 10.981], [6.748, 1.18, 10.167], [1.586, 2.216, 6.368], [7.284, 5.129, 9.769], [0.527, 9.165, 10.562], [2.336, 8.826, 7.104], [7.372, 10.437, 9.278], [1.696, 3.39, 9.756], [7.77, 0.373, 6.207], [4.191, 5.452, 5.735], [7.478, 2.389, 12.552], [1.474, 7.513, 7.581], [5.058, 1.524, 12.123], [8.383, 5.905, 6.028], [7.542, 0.557, 7.802], [5.347, 9.317, 7.555], [9.937, 8.491, 5.818], [5.214, 8.133, 8.669], [2.143, 9.734, 5.743], [0.442, 3.878, 11.921], [4.941, 8.614, 11.987], [3.828, 8.696, 9.426], [10.074, 10.429, 10.943], [5.153, 6.782, 7.754], [8.458, 3.424, 7.894], [2.521, 2.283, 11.972], [2.932, 2.97, 8.808], [3.238, 10.454, 11.191], [5.375, 6.476, 6.157], [9.353, 8.98, 14.79], [8.534, 5.994, 7.653], [2.465, 7.976, 11.651], [9.028, 3.075, 6.396], [6.918, 10.206, 12.302], [9.832, 4.856, 9.715], [8.937, 9.77, 5.908], [0.329, 6.563, 11.44], [9.098, 7.178, 5.282], [3.725, 9.862, 5.302], [1.899, 6.135, 6.801], [8.864, 10.287, 9.918], [8.52, 4.809, 8.764], [6.576, 8.6, 12.26], [2.922, 4.879, 6.562], [5.168, 9.394, 5.926], [10.449, 7.977, 7.273], [10.137, 10.156, 14.025], [0.84, 8.941, 5.039], [5.335, 6.914, 10.038], [0.323, 1.367, 10.805], [9.634, 10.26, 12.482], [1.188, 2.702, 11.126], [6.382, 10.398, 5.493], [2.355, 1.893, 7.755], [1.119, 7.687, 10.613], [3.987, 2.193, 9.778], [6.634, 1.24, 11.765], [8.192, 1.866, 5.699], [3.722, 1.495, 11.222], [2.261, 3.598, 5.77], [1.573, 7.19, 9.17], [8.988, 4.465, 5.544], [10.058, 5.108, 11.309], [6.517, 6.171, 10.785], [3.966, 2.369, 22.415], [1.178, 9.514, 13.948], [2.677, 4.122, 22.785], [7.559, 8.607, 15.589], [1.3, 4.121, 21.315], [0.178, 9.372, 21.018], [7.958, 5.864, 20.824], [7.952, 9.366, 20.824], [7.564, 4.184, 14.471], [3.962, 9.369, 22.415], [9.312, 7.137, 18.467], [5.431, 5.87, 21.017], [5.116, 7.619, 22.836], [1.382, 4.429, 19.2], [2.704, 9.37, 20.832], [7.585, 2.134, 15.108], [0.236, 4.856, 16.234], [3.965, 2.835, 15.314], [9.068, 2.483, 16.554], [7.922, 7.618, 22.776], [6.836, 0.32, 19.148], [6.518, 8.142, 13.828], [1.299, 7.622, 21.317], [9.162, 4.54, 18.51], [2.671, 0.62, 22.786], [2.445, 9.286, 18.614], [1.498, 7.446, 19.136], [3.968, 5.869, 22.413], [9.373, 1.064, 18.814], [6.551, 4.121, 21.31], [5.665, 2.103, 14.669], [10.363, 7.622, 22.84], [5.118, 4.12, 22.837], [2.674, 7.622, 22.788], [4.037, 0.199, 18.469], [7.42, 0.195, 15.077], [9.211, 9.369, 22.408], [2.708, 5.873, 20.831], [0.18, 2.372, 21.019], [5.427, 9.372, 21.02], [4.366, 2.609, 17.204], [9.213, 2.371, 22.408], [5.614, 9.333, 18.227], [0.464, 2.765, 15.843], [5.114, 0.621, 22.839], [2.95, 2.062, 18.704], [7.921, 0.622, 22.772], [10.361, 0.62, 22.836], [0.353, 5.755, 18.192], [7.873, 9.242, 17.399], [7.924, 4.123, 22.785], [6.682, 7.753, 19.21], [6.544, 0.621, 21.307], [7.955, 2.378, 20.824], [8.713, 9.8, 19.002], [0.183, 5.872, 21.024], [10.365, 4.119, 22.838], [1.604, 0.553, 19.26], [1.298, 0.621, 21.315], [9.212, 5.868, 22.41], [1.627, 2.261, 17.222], [3.938, 3.951, 19.148], [6.547, 7.621, 21.306], [4.073, 7.996, 18.643], [3.469, 5.955, 18.772], [3.49, 8.754, 14.315], [1.885, 9.426, 16.754], [2.706, 2.367, 20.833], [7.599, 6.105, 18.493], [5.428, 2.372, 21.019], [8.327, 2.764, 18.491], [6.753, 3.99, 19.231], [5.6, 9.091, 16.286], [4.65, 6.632, 13.93], [10.308, 1.168, 14.622], [1.79, 5.389, 15.494], [5.22, 10.367, 14.37], [3.221, 0.968, 14.996], [7.383, 4.227, 12.738], [6.811, 3.434, 16.868], [2.106, 6.466, 14.159], [2.365, 5.929, 17.094], [2.139, 3.74, 14.914], [5.347, 5.62, 17.835], [5.375, 3.852, 18.081], [7.393, 6.443, 16.35], [2.472, 9.931, 15.237], [8.735, 5.102, 12.152], [4.936, 4.786, 15.143], [2.101, 8.052, 13.52], [6.6, 4.924, 15.785]]}, "run_times": ["melt and quench of 2 cells with the learned potential PET-MAD, 64 runs (163 atoms): 1,989 to 5,285 s each on 4 vCPUs (AMD EPYC, Intel Xeon).", "r²SCAN relaxation, 127 runs (163 atoms): 100 to 832 s each on 16 vCPUs (AMD EPYC, Intel Xeon).", "HSE06 single point, 4 runs (163 atoms): 403 to 799 s each on 16 vCPUs (AMD EPYC, Intel Xeon)."]}